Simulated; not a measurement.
{"formula": "CuCo(PO4)2", "space_group": "P2_1/m", "property": "relaxed structure and formation energy", "method": {"name": "r²SCAN+U (U = 2.3 eV on Co)", "program": "dft", "known_error": "On oxides and halides with a U in our tests, it missed measured formation enthalpies by 0.03 eV per atom and volumes by 1% on average. Its competing phases and elements may have used any of our builds. Put on one zero, their energies agreed within 0.13 meV per atom in nine of ten, but about one magnetic run in fifty ended in another state."}, "notes": ["A learned potential took the relaxation's first steps, and DFT finished it. No distortion of lower symmetry was looked for, except any that an order of spins or orbitals brings, so the crystal may be unstable against one.", "The hull is built from a list of measured and predicted phases of these elements, in the same method. Most of those were relaxed by a learned potential and then loosely by DFT, which in a few left the potential's cell as it was.", "The energies of the metals with a U, and of O₂, F₂ and Cl₂, each have a shift that is fitted to measured formation enthalpies.", "A label such as P1 counts that element's sites, in the structure's order.", "The formation energy is relative to fcc Cu, Co's fitted energy, black P (measured enthalpies usually start from red P or else from white P, which lies higher) and O₂'s fitted energy.", "Our list of phases has no other structure of this formula, so none was compared.", "r²SCAN binds monovalent Cu in oxides too weakly against divalent Cu and the metal, by about 0.1 eV for each Cu atom in our test against measurement. So it makes Cu₂O unstable against CuO and Cu, though the real one is stable.", "Its gap is called direct or indirect in the zone of the magnetic cell, which is twice as large as the crystal's primitive cell and folds its bands.", "In our tests on oxides, the gap in r²SCAN with a U missed measured ones by 0.5 eV on average, and was about as often too wide as too narrow.", "r²SCAN+U can choose the wrong magnetic order, or give one to a crystal that really has none."], "caution": "Some of these results are doubtful; see the notes after them.", "structure": {"cell": {"a": 4.891, "b": 5.855, "c": 10.018, "beta": 95.84}, "sites": [["Cu", "2e", 0.1442, 0.25, 0.1925], ["Co", "2e", 0.4416, 0.25, 0.7055], ["P", "2e", 0.6059, 0.25, 0.4005], ["P", "2e", 0.9538, 0.25, 0.8917], ["O", "2e", 0.2533, 0.25, 0.8732], ["O", "2e", 0.2889, 0.25, 0.3652], ["O", "2e", 0.6562, 0.25, 0.552], ["O", "2e", 0.9056, 0.25, 0.041], ["O", "4f", 0.2233, 0.5554, 0.1816], ["O", "4f", 0.2716, 0.5369, 0.6623]], "relaxed_in": "r²SCAN+U (U = 2.3 eV on Co)", "before_relaxation": {"source": "a calculated one from the Alexandria database", "space_group": "P2_1/m", "cell": {"a": 5.004, "b": 5.931, "c": 10.168, "beta": 96.1}, "sites": [["Cu", "2e", 0.1525, 0.25, 0.1905], ["Co", "2e", 0.4379, 0.25, 0.7046], ["P", "2e", 0.6023, 0.25, 0.4022], ["P", "2e", 0.9481, 0.25, 0.8898], ["O", "2e", 0.2408, 0.25, 0.8664], ["O", "2e", 0.2909, 0.25, 0.3654], ["O", "2e", 0.6529, 0.25, 0.5531], ["O", "2e", 0.912, 0.25, 0.0392], ["O", "4f", 0.2324, 0.5564, 0.18], ["O", "4f", 0.275, 0.5372, 0.6584]]}}, "values": {"formation_energy_eV_per_atom": -1.782, "energy_above_hull_meV_per_atom": 77, "band_gap_eV": 0.38, "gap_is_direct": false, "least_direct_gap_eV": 0.4, "density_g_per_cm3": 3.64, "volume_Å3_per_atom": 11.89, "magnetic_order": "antiferromagnetic", "kind_of_order_is_decided_in_this_method": false, "net_moment_μB_per_formula_unit": 0.0, "dimensions_of_bonding": 3, "is_polar": false, "nearest_neighbours_Å": {"P–O": 1.5, "Cu–O": 1.8, "Co–O": 1.9}, "neighbours": {"Cu": "4 O (1 at 1.80, 1 at 1.82 and 2 at 1.84 Å) [CuO₄, with angles of 90, 94, 154 and 163°]", "Co": "6 O at 1.90 to 2.21 Å [CoO₆ octahedron, uneven bonds, angles 62 to 124°]", "P1 and P2": "4 O at 1.50 to 1.57 Å", "O1, O3 and O6": "1 P at 1.50 to 1.55 Å and 1 Co at 1.90 to 2.00 Å (P–O–Co 129 to 138°)", "O2 and O4": "1 P at 1.54 to 1.55 Å and 1 Cu at 1.80 to 1.82 Å (P–O–Cu 120 to 132°)", "O5": "1 P at 1.57 Å, 1 Cu at 1.84 Å (P–O–Cu 129°) and 1 Co at 2.21 Å"}, "shortest_distances_of_other_pairs_Å": {"Cu–Co": 3.65}, "lowest_mixture_of_other_formulas": [{"formula": "CuCoP2O7", "space_group": "P2_1/c", "share_of_atoms": 0.917, "formation_energy_eV_per_atom": -2.027, "structure_is_by_analogy": true}, {"formula": "O2", "share_of_atoms": 0.083}], "energy_above_that_mixture_meV_per_atom": 77}, "notes_on_the_results": {"notes": ["Through its 4 O, Cu shares corners with 2 Co and 4 P. Through its 6 O, Co shares an edge with 1 P, and corners with 2 Cu and 4 P. Through its 4 O, P1 shares corners with 1 Cu and 3 Co. Through its 4 O, P2 shares an edge with 1 Co, and corners with 3 Cu and 1 Co.", "Occupations of the d shells' natural orbitals, out of 1 for each spin, with U = 2.3 eV on Co: Co, majority 1.00 × 2, 0.99 × 3 and minority 1.00, 0.35, 0.25, 0.14, 0.13.", "The electrons with a U may settle in several states, and this is the lowest that a search found in this cell."]}, "run_times": {"relaxation_and_ground_state": ["The learned potential PET-OMat, first guess at the structure, which DFT may not use (24 atoms): 10 s on 4 vCPUs (AMD EPYC).", "r²SCAN+U single point, 4 runs (24 atoms): from 18 s (72 k-points, light settings) to 28 s (36 k-points, spin-polarised) on 4 vCPUs (AMD EPYC), summing to 99 s.", "r²SCAN+U single point, 19 runs: from 10 s (48 atoms, 12 k-points, spin-polarised, light settings) to 56 s (24 atoms, 72 k-points, spin-polarised, light settings) on 16 vCPUs, summing to 8.2 min.", "r²SCAN+U search for the lowest filling of the orbitals (24 atoms, 12 k-points, spin-polarised, light settings): 99 s on 4 vCPUs (AMD EPYC).", "r²SCAN+U search for the lowest filling of the orbitals (48 atoms, 9 k-points, spin-polarised, light settings): 25 s on 16 vCPUs (AMD EPYC).", "r²SCAN+U relaxation, 3 runs (24 atoms): from 19 s (168 k-points, 2 steps) to 35 s (72 k-points, spin-polarised, 7 steps) on 16 vCPUs (AMD EPYC), summing to 76 s.", "r²SCAN+U single point with band energies, 2 runs (48 atoms, 75 k-points, spin-polarised): 1.8 min (bands at 45 k-points) and 2.7 min (bands at 145 k-points) on 16 vCPUs (AMD EPYC).", "Together these used 4.1 vCPU-hours."]}}